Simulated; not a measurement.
{"formula": "Ba2Y(CO3)2F3", "space_group": "Pbcn", "property": "vacancy", "of": {"defect": "O vacancy", "site": ["O", "8d", 0.202, 0.1197, 0.8552], "charge": 0}, "method": {"name": "r²SCAN supercell, relaxed in a fixed cell", "program": "dft", "known_error": "In 25 pure metals the vacancy's energy was 0.3 eV from the measured one on average and up to 1.1 eV off, and O's in twelve oxides 0.8 eV and up to 1.9; no alloy or metallic compound was checked, and of magnetic compounds only two oxides, whose O vacancies were 0.3 and 0.9 eV too high."}, "notes": ["It is in a supercell of 112 atoms that repeats every 11.7 Å.", "In the compound the chemical potential of O is at most its element's, and wherever it is lower, the vacancy costs less by as much.", "Only the neutral defect was calculated, though in a crystal with a gap a charged one may cost less.", "An element's sites are numbered in the order in which the structure lists them.", "The remaining notes are on the crystal's structure and ground state.", "The gap in r²SCAN is typically 20 to 30% too narrow, by our tests."], "structure": {"cell": {"a": 9.467, "b": 6.96, "c": 11.805}, "sites": [["Ba", "8d", 0.1203, 0.2382, 0.0711], ["Y", "4c", 0, 0.7726, 0.25], ["C", "8d", 0.1943, 0.4795, 0.3204], ["O", "8d", 0.0894, 0.4797, 0.8862], ["O", "8d", 0.1876, 0.4562, 0.7176], ["O", "8d", 0.202, 0.1197, 0.8552], ["F", "4c", 0, 0.1003, 0.25], ["F", "8d", 0.0941, 0.1504, 0.578]], "relaxed_in": "r²SCAN", "starting_structure": "a measured one from the Crystallography Open Database"}, "values": {"formation_energy_with_its_atom_put_in_its_element_eV": 4.81, "the_same_with_no_atom_moved_eV": 5.25, "element_as": "O₂ molecules", "change_of_net_moment_muB": 0.0}, "ground_state": {"method": "r²SCAN", "program": "dft", "energy_above_hull_meV_per_atom": 0, "magnetic_order": "none"}, "notes_on_the_results": {"notes": ["Of the sites that DFT relaxed, the cheapest is O3.", "Relaxing moves the nearest atom, C, by 0.45 Å inwards. The distances that shorten by 0.4 Å or more, to under 3.6 Å, are 1 C–Y from 3.34 to 2.76 Å, 1 Ba–O from 3.94 to 2.92 Å, 1 C–C from 3.64 to 3.24 Å, 1 C–O from 3.87 to 3.30 Å, 1 F–O from 3.43 to 3.01 Å, 1 C–F from 4.07 to 3.54 Å and 1 more, which may include new bonds. One further O atom moves by 1.0 Å.", "The crystal's gap in r²SCAN is 6.08 eV, and the vacancy leaves 2.0 electrons in it, about 1.8 eV above the valence band, and 2.0 empty states in it, about 5.7 eV above the valence band.", "A learned potential (PET-OMat) gave DFT its first guesses, and found no other low minimum by pushing the atoms around this vacancy. From the undistorted crystal, DFT reached the same energy. Also relaxed: O2, 0.06 eV higher (its largest move is O's 0.24 Å and its highest filled level lies about 1.7 eV above the valence band); O1, 0.08 eV higher (its largest move is C's 0.22 Å and its highest filled level lies about 1.8 eV above the valence band)."]}, "run_times": {"this_property": ["The learned potential PET-OMat, relaxations of a supercell with a vacancy (111 atoms, 3 defect positions): 2.1 min on 16 vCPUs (AMD EPYC).", "r²SCAN relaxation in a fixed cell, 5 runs (4 k-points): from 28 s (111 atoms, 9 steps) to 86 s (111 atoms, 7 steps) on 16 vCPUs, summing to 4.0 min.", "r²SCAN single point, 15 runs: from 10 s (111 atoms, 4 k-points) to 1.8 min (111 atoms, 4 k-points, spin-polarised) on 16 vCPUs, summing to 14 min.", "r²SCAN single point (56 atoms, 8 k-points): 34 s on 4 vCPUs (Intel Xeon).", "Together these used 5.4 vCPU-hours.", "Its runs, timed or not, include those on the perfect crystal, but not any shared ones behind its element's energy."]}}